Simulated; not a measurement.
{"formula": "LaCuOS", "space_group": "P4/nmm", "property": "relaxed structure and ground state", "method": {"name": "rev-vdW-DF2", "program": "VASP 6.6.1", "in_general": "The crystal is relaxed with density functional theory in VASP, a plane-wave PAW code, using rev-vdW-DF2, a nonlocal van der Waals functional, with spin. DFT starts from a learned potential's guess (PET-MAD or PET-OMat) where that lies near the starting structure, and from the starting structure too where the guess goes far. A few collinear magnetic orders are tried wherever a moment survives, and the relaxation keeps the starting symmetry unless such an order lowers it. All this is at 0 K, for perfectly ordered crystals, without zero-point energy, spin–orbit coupling or a Hubbard U. VASP gives the energies, forces and stresses, and our own optimiser moves the atoms and the cell, with the stress corrected for the finite cutoff."}, "structure": {"origin_choice": 2, "cell": {"a": 3.975, "c": 8.45}, "sites": [["La", "2c", 0.25, 0.25, 0.3502], ["Cu", "2a", 0.75, 0.25, 0], ["O", "2b", 0.75, 0.25, 0.5], ["S", "2c", 0.25, 0.25, 0.8376]], "relaxed_in": "rev-vdW-DF2", "starting_structure": "a measured one from the Crystallography Open Database", "before_relaxation": {"space_group": "P4/nmm", "origin_choice": 2, "cell": {"a": 3.996, "c": 8.517}, "sites": [["La", "2c", 0.25, 0.25, 0.3522], ["Cu", "2a", 0.75, 0.25, 0], ["O", "2b", 0.75, 0.25, 0.5], ["S", "2c", 0.25, 0.25, 0.839]]}}, "values": {"volume_Å3_per_atom": 16.69, "density_g_per_cm3": 6.23, "formation_energy_eV_per_atom": -2.174, "band_gap_eV": 1.68, "least_direct_gap_eV": 1.68, "magnetic_order": "none"}, "measured": ["Measured at an unlisted temperature: a = 3.996 Å and c = 8.517 Å (Ueda and Hosono, Thin Solid Films 411, 115, 2002; COD 1532334). The relaxed volume is 1.8% smaller. In the measured cell, the relaxed fractional coordinates put every atom within 0.02 Å of its measured place."], "notes_on_the_results": {"notes": ["Relaxed LaCuOS: space group P4/nmm, 8 atoms in the primitive cell, 16.69 Å³ per atom, 6.23 g/cm³", "Neighbours: La has 4 O at 2.36 Å and 4 S at 3.23 Å. Cu has 4 S at 2.42 Å and 4 Cu at 2.81 Å [CuS₄ tetrahedron]. O has 4 La at 2.36 Å. S has 4 Cu at 2.42 Å and 4 La at 3.23 Å. The shortest La–Cu distance is 3.56 Å and La–La 3.78 Å.", "Formation energy: −2.174 eV per atom, from double hcp La (space group P6_3/mmc), fcc Cu (space group Fm-3m), O₂ molecules and orthorhombic S₈ (space group Fddd).", "Magnetism: no moments survive from a start with parallel spins.", "Band gap (rev-vdW-DF2): 1.68 eV, direct, at Γ."]}, "run_times": {"this_calculation": ["VASP, rev-vdW-DF2 single point, 2 runs (8 atoms): 57 s (75 k-points, spin-polarised, light settings) and 73 s (144 k-points) on 16 vCPUs (AMD EPYC).", "The learned potential PET-OMat, finite-difference Hessian to precondition DFT's relaxation (8 atoms): 10 s on 4 vCPUs (AMD EPYC).", "VASP, rev-vdW-DF2 relaxation (8 atoms, 75 k-points, 3 steps): 95 s on 16 vCPUs (AMD EPYC).", "VASP, rev-vdW-DF2 single point with band energies (8 atoms, 64 k-points, bands at 66 k-points): 89 s on 16 vCPUs (AMD EPYC).", "Together these used 84 vCPU-minutes."]}}